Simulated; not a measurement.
{"formula": "Co(C10H8N2)(C2O4)", "space_group": "C2", "property": "a calculation that gave no result", "of": {"calculation": "a calculation of field gradients", "settings": {"element": "Co", "spin_orbit": false}}, "method": {"name": "a calculation of field gradients, for the crystal as relaxed in r²SCAN+rVV10", "program": "dft"}, "notes": ["The remaining notes are on the crystal's structure and ground state.", "Without a U, the gap in r²SCAN+rVV10 of a compound with moments on an open d shell can be several times too narrow.", "r²SCAN+rVV10 can choose the wrong magnetic order, or give one to a crystal that really has none."], "structure": {"cell": {"a": 15.517, "b": 5.387, "c": 10.79, "beta": 133.45}, "sites": [["N", "4c", 0.1863, 0, 0.187], ["H", "4c", 0.0835, 0.601, 0.7768], ["H", "4c", 0.0866, 0.4012, 0.3928], ["H", "4c", 0.1934, 0.9078, 0.3791], ["H", "4c", 0.1966, 0.093, 0.0122], ["Co", "2a", 0, 0.9991, 0], ["C", "4c", 0.001, 0.499, 0.0728], ["C", "4c", 0.0653, 0.5009, 0.5652], ["C", "4c", 0.1287, 0.554, 0.7361], ["C", "4c", 0.1305, 0.4478, 0.5225], ["C", "4c", 0.2468, 0.9497, 0.3509], ["C", "4c", 0.2485, 0.0512, 0.1456], ["O", "4c", 0.0021, 0.2917, 0.127], ["O", "4c", 0.0023, 0.7065, 0.1271]], "relaxed_in": "r²SCAN+rVV10", "starting_structure": "a measured one from the Crystallography Open Database"}, "ground_state": {"method": "r²SCAN+rVV10", "program": "dft", "energy_above_hull_meV_per_atom": 207, "magnetic_order": "antiferromagnetic"}, "notes_on_the_results": {"notes": ["The electrons settled in another state when they were calculated again.", "The remaining notes are on the crystal's structure and ground state.", "The crystal's structure is within 0.1 Å of space group I222.", "The crystal's relaxation began in space group Imm2 with 27 atoms in the primitive cell, and didn't keep that symmetry."]}, "run_times": {"this_calculation": ["r²SCAN+rVV10 single point with electric field gradients, 3 runs (54 atoms, 80 k-points, spin-polarised): 3.6 to 4.7 min each on 16 vCPUs (AMD EPYC), summing to 12 min."]}}